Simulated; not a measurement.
{"formula": "NaBaBO3", "space_group": "C2/m", "property": "lattice thermal conductivity", "of": {"temperature_K": 600}, "method": {"name": "the phonons' Boltzmann equation with three-phonon, four-phonon and isotope scattering, and wave-like tunnelling between branches, on forces from r²SCAN", "program": "The DFT code, phono3py 4.13 and FourPhonon 1.3, with our own scripts for the force constants", "known_error": "In our tests near 300 K, some in PBEsol, crystals that were too anharmonic for this method or had imaginary modes came out at 0.3 to 4 times the measured value."}, "notes": ["An element's sites are numbered in the order in which the structure lists them.", "Wavevectors q are in the reciprocal axes of the conventional cell.", "The remaining notes are on the crystal's structure and ground state.", "The gap in r²SCAN is typically 20 to 30% too narrow, by our tests."], "caution": "Some of these results are doubtful; see the notes after them.", "structure": {"cell": {"a": 9.569, "b": 5.561, "c": 6.155, "beta": 99.03}, "sites": [["Na", "2a", 0, 0, 0], ["Na", "2c", 0, 0, 0.5], ["Ba", "4i", 0.3336, 0, 0.2571], ["B", "4i", 0.332, 0, 0.7485], ["O", "4i", 0.2016, 0, 0.8198], ["O", "8j", 0.1024, 0.2857, 0.2896]], "relaxed_in": "r²SCAN", "starting_structure": "a measured one from the Crystallography Open Database"}, "values": {"conductivity_W_per_m_K": null}, "ground_state": {"method": "r²SCAN", "program": "dft", "energy_above_hull_meV_per_atom": 0, "magnetic_order": "none"}, "notes_on_the_results": {"notes": ["The conductivity isn't settled, since the calculation gives its phonons a mean width of 15.1% of their frequencies, counting none as over 100%, which is too wide for the method, whose limit is 8%. That width may be the method's error, since the crystal has stiff bonds, with phonons up to 1305 cm⁻¹, and where such bonds swing, as in a molecular ion, this method can overstate four-phonon scattering. Without four-phonon scattering, whose calculated rates are unsure once they are so high, the mean width would be 5.2%. The fitted force constants give no imaginary phonon.", "The solution itself came to 0.99 W/(m K), as a mean over directions. That and the figures below may be far off, and count as no values. In our tests, crystals that were too anharmonic mostly came out at 0.4 to 0.9 times their measured conductivities, but CuI at 4 times. The force constants were fitted to the forces in 118 randomly displaced supercells, with Born charges found by perturbation theory with r²SCAN.", "By direction, the solution came to 1.11 W/(m K) along a, 1.10 along b and 0.80 along c, and its principal values are 0.74, 1.10 and 1.14. The lowest lies 15° from the normal to a and b.", "The heat capacity is 2.72 MJ/(m³ K). In displacements as large as classical thermal motion's, the cubic forces are 22% of the harmonic ones. The strongest bonds set that figure, which says little of a loosely held atom. Over all the modes, most of which carry little heat, the phonons' widths are on average 15.1% of their frequencies, and would be 5.2% without four-phonon scattering. Four-phonon collisions make 34% of the scattering of those that carry the heat.", "Half of the heat is carried by phonons below 58 cm⁻¹, and nine tenths below 269, in a spectrum that reaches 1305 and whose widest gap runs from 911 to 1205. Half is carried by free paths of over 3.6 nm, in modes that hold 0.74% of the heat capacity. Half is carried by phonons that are faster than 2.7 km/s, and half by those that live longer than 1.3 ps. These medians follow whichever modes still carry the heat, so more scattering can raise them.", "By frequency, in steps of 100 cm⁻¹ from zero, the shares of the heat are 74, 8, 10, 1, 0 and 4%, with 2% above 600. By branch, counted from the lowest at each wavevector, the first 6 carry 14, 29, 28, 2, 3 and 2%, and the other 30 together 23%.", "These are the 8 modes with the largest shares of the heat on this mesh of 810 wavevectors, each with its number of equivalent wavevectors, its frequency, speed and lifetime, and their joint share: branch 3 at q = (1/5, 0, 0), ×2, 41 cm⁻¹, 5.7 km/s, 5.5 ps, 4.0%; branch 3 at q = (0, 1/9, 0), ×2, 40 cm⁻¹, 5.7 km/s, 5.7 ps, 4.0%; branch 3 at q = (1/5, 1/9, 0), ×4, 56 cm⁻¹, 5.4 km/s, 2.4 ps, 2.6%; branch 3 at q = (0, 0, 1/9), ×2, 29 cm⁻¹, 4.7 km/s, 5.6 ps, 2.2%; branch 2 at q = (0, 0, 1/9), ×2, 16 cm⁻¹, 2.7 km/s, 16 ps, 2.2%; branch 3 at q = (0, 1/9, 1/9), ×4, 42 cm⁻¹, 5.0 km/s, 2.5 ps, 2.1%; branch 2 at q = (0, 1/9, 1/9), ×4, 29 cm⁻¹, 3.1 km/s, 6.5 ps, 2.1%; branch 2 at q = (0, 1/9, 0), ×2, 24 cm⁻¹, 3.5 km/s, 7.9 ps, 2.0%. The modes nearest Γ also stand for the longer waves that the mesh misses, so their shares, and those of the lowest frequencies, depend on the mesh. The four-phonon rates are sampled at random, so the lifetime and share of a mode that is scattered mostly that way can be far off.", "It would be 49% higher without four-phonon scattering, 1% higher with one isotope of each element, and the same by relaxation times, which treat every collision as resisting the flow. Tunnelling between modes gives 43% of it, or 0.43 W/(m K), which is left out of the shares of the heat above. Our own correction for the longest sound waves, which phono3py's mesh samples poorly, gives 8% of the conductivity. In grains of 100 nm, whose walls scatter every phonon, it is 0.94 W/(m K), or 95% as much. That includes 0.43 W/(m K) of tunnelling, which was calculated again with the walls' scattering added to the modes' widths. Of the heat in those grains, tunnelling aside, half is carried below 59 cm⁻¹ and nine tenths below 278, and the lowest three branches carry 68%. With tunnelling, the conductivity within such a grain is 1.05 W/(m K) along a, 1.04 along b and 0.76 along c. Tunnelling isn't calculated again for the mean values without four-phonon scattering and with one isotope of each element, but is held at 0.43 W/(m K).", "By the fitted force constants, the lowest optical mode at Γ is 83 cm⁻¹, with 87% of its kinetic energy on Ba and 10% on O; and the lowest mode of the waves that double the cell, at q = (0, 0, 1/2), is 38 cm⁻¹, moving the atoms mostly along b, with 60% of its kinetic energy on Ba and 30% on O (25% on O2). Under 40 cm⁻¹ the fit can be off by tens of cm⁻¹, and can hide a weak instability. A mode can be low because its atoms are heavy, so these shares needn't show which atom is held most loosely.", "At 600 K its phonons are strongly damped. Heat then also shifts their frequencies, which is left out, and can change the value by a third or more. The widths and the four-phonon share may be too high, and the conductivity too low, since the crystal has stiff bonds, with phonons up to 1305 cm⁻¹, and where such bonds swing, as in a molecular ion, this method can overstate four-phonon scattering.", "A separate calculation of its harmonic spectrum, by frozen waves, found no imaginary mode at its own wavevectors."]}, "run_times": {"this_property": ["Drawing of randomly displaced supercells: 2 s on 4 vCPUs (AMD EPYC).", "r²SCAN single point, 78 runs: from 9 s (36 atoms, 6 k-points) to 21 s (48 atoms, 2×2×2 k-mesh) on 4 vCPUs (AMD EPYC), summing to 19 min.", "r²SCAN single point, 44 runs (60 atoms): from 6 s (6 k-points) to 13 s (12 k-points) on 16 vCPUs (AMD EPYC), summing to 6.4 min.", "r²SCAN DFPT permittivity and Born charges with their ground state (12 atoms, 48 k-points, further k-points of its own for the field's response): 12 s on 16 vCPUs (AMD EPYC).", "phono3py and FourPhonon, phonon Boltzmann transport with three-phonon scattering and randomly sampled four-phonon processes, after a fit of force constants to given forces (12 atoms, 810 three-phonon q-points): 7.5 min on 16 vCPUs (AMD EPYC).", "Together these used 5.0 vCPU-hours."]}}